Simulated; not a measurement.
{"material": "amorphous SiO₂/largely crystalline HfO₂ with an oxide layer of 75% Tc and 25% Nb", "family": "dipole layers between amorphous silica and largely crystalline hafnia", "design": {"dopant": "Nb", "codopant": "Tc", "share": 75}, "added_cations_1e14_per_cm2": {"Nb": 1.81, "Tc": 5.44}, "method": "Learned potentials made this structure. NEP89 quenched the two films, and PET-MAD relaxed them, and then, with every mass set to 25 u, melted the middle of the stack at 5000 K, held it at 3200 K for 4.5 ps, cooled it to 1400 K in 9 ps and then to 100 K, and relaxed it. r²SCAN at 500 eV (PAW, Γ point, dipole correction) then relaxed it for up to 12 steps, towards 0.12 eV/Å. Atoms tagged 0 stayed where the potentials put them, and those tagged 2 moved as one body. The undoped stacks' and crystalline oxides' values were calculated beforehand in the DFT code, with the same PAW files. A threshold shift is the vacuum step of a blank, which is the same stack with a layer of HfO₂, less this stack's. In trials with Tc alone, no chain of bonds joined the silica to the hafnia in 8 of 11 cells. The shift of such a cell is that of two separate faces with the oxide between them, and not of a bonded gate stack.", "check_against_measurements": "This method missed its check: for six elements, differences between mean shifts were 0.32 V off, where 0.25 was allowed and predicting no change gives 0.44. That supports a large change's direction, and not its size. The other quantities are unchecked. No measured shift was compared for Nb. No measured shift was compared for Tc.", "limits": "There is no silicon channel, gate metal or fixed charge, and the layer was put at the interface by hand. The potentials have no explicit long-range electrostatics. PET-MAD's energies favour large dipoles more than r²SCAN's do, so it probably exaggerates differences between layers. The slab's free faces can set its gap. The melt's height is fixed by an assumed volume for each oxide, which the added thickness mostly repeats.", "note": "This is one small glass. Its step scatters from glass to glass by 0.6 to 1.2 V, depending on the layer, so only the mean of many is a prediction. A state's shares are as the DFT code divides it among the atoms, and another division would give other shares.", "zero_of_the_shifts": "The blank only adds HfO₂ to HfO₂, which should shift nothing, yet its vacuum step lies 0.26 ± 0.05 V from that of the stack with no layer, for an unknown cause. So the zero of these shifts is unsure by about that much, and those from the blank were mostly more negative than the measured ones.", "r2SCAN": {"vacuum_step_hafnia_less_silica_eV": -2.784, "slab_gap_eV": 1.087, "highest_filled_state_shares": {"O": 0.48, "Si": 0.0, "Hf": 0.02, "Nb": 0.02, "Tc": 0.48}, "lowest_empty_state_shares": {"O": 0.37, "Si": 0.0, "Hf": 0.02, "Nb": 0.06, "Tc": 0.55}, "threshold_shift_V": 0.923, "largest_force_left_eV_per_angstrom": 0.119, "dopants": {"Nb": {"effective_coordination_number": 5.12, "oxygen_bond_angstrom": 1.971, "share_of_its_oxygens_on_Si": 0.0, "share_of_its_oxygens_on_Hf": 0.75}, "Tc": {"effective_coordination_number": 3.8, "oxygen_bond_angstrom": 1.729, "share_of_its_oxygens_on_Si": 0.0, "share_of_its_oxygens_on_Hf": 0.38}}, "Si_O_Si_bridges": 48, "oxygens_on_one_Si": 0, "O_O_bonds": 1}, "structure_from_the_learned_potentials": {"cell_angstrom": [10.5, 10.5, 32.0], "elements": "O O O O Si O Si O O O O O Si O O Si Si Si O Si Si O O O Si O Si O O Si O O O Si O O O O O Si Si O O Si O O O O O Si Si O O O O O O Si Si O Si O O O Si Si O O Si O O Si O Hf Hf O O O O O O O O O O O O Hf O O Hf Hf O O O Hf Hf O O Hf O Hf Hf O Hf Hf Hf Hf O O Hf O Hf O O O O O O O O O O Hf O O O O Hf Hf Hf Hf O O O O Hf O Hf O O Hf O O O O O Nb O O Tc O O O Tc O O O O O O O O O O Nb Tc O O O Tc O O Tc Tc O O O", "tags": "0100111100100001010001101111000100100000111011001000101111110001101011012121122222111221122212221112111211211122221211112111212221121222222121111111111111111111111111111111111111", "positions_angstrom": [[7.958, 3.794, 7.745], [6.054, 8.429, 10.14], [5.118, 6.359, 5.445], [9.864, 5.05, 6.194], [2.888, 9.718, 9.665], [0.906, 2.882, 9.951], [3.484, 4.258, 10.987], [6.21, 10.019, 12.143], [9.252, 0.925, 7.897], [0.346, 1.408, 5.764], [4.961, 4.237, 11.627], [6.62, 9.999, 7.759], [1.799, 3.466, 8.708], [5.679, 4.941, 7.534], [5.818, 0.955, 5.586], [0.236, 7.694, 12.136], [1.825, 1.175, 6.441], [5.941, 8.436, 11.775], [1.164, 7.209, 6.652], [4.845, 2.131, 6.137], [5.746, 4.946, 5.901], [6.544, 3.625, 9.79], [6.672, 2.194, 11.918], [1.703, 10.051, 6.447], [1.69, 1.933, 11.044], [4.565, 7.752, 12.372], [8.112, 6.344, 11.866], [7.546, 4.813, 11.972], [5.318, 7.782, 7.775], [0.31, 5.913, 7.226], [3.46, 8.271, 6.1], [2.702, 3.02, 11.74], [8.858, 8.914, 8.926], [5.643, 9.071, 8.708], [2.876, 8.639, 10.844], [2.117, 8.838, 8.525], [7.311, 4.863, 5.436], [4.976, 3.59, 5.385], [1.847, 2.175, 7.729], [2.095, 8.552, 6.927], [9.41, 7.493, 9.49], [10.461, 9.234, 12.574], [7.576, 0.52, 10.041], [9.296, 1.217, 6.267], [9.56, 6.641, 12.597], [3.238, 3.901, 9.391], [4.357, 10.012, 9.026], [9.771, 6.56, 8.252], [8.283, 6.654, 10.284], [6.4, 3.652, 8.218], [5.002, 7.804, 6.175], [8.697, 2.614, 5.691], [0.176, 7.67, 10.499], [8.28, 0.032, 5.718], [10.114, 0.143, 10.285], [8.645, 0.563, 12.431], [3.066, 5.834, 11.161], [8.904, 0.022, 9.209], [7.237, 0.703, 11.642], [1.723, 7.32, 12.7], [6.719, 10.214, 6.122], [3.318, 1.574, 5.863], [5.481, 2.404, 7.647], [0.746, 1.309, 12.212], [10.122, 0.173, 11.917], [8.514, 4.124, 6.249], [2.392, 0.66, 10.248], [6.064, 8.851, 5.497], [6.465, 3.72, 11.394], [7.081, 7.473, 12.41], [1.253, 4.799, 7.958], [3.087, 7.344, 11.781], [6.187, 2.417, 24.791], [8.591, 9.436, 22.503], [7.652, 2.415, 26.184], [0.333, 4.535, 19.217], [0.329, 7.91, 16.06], [0.934, 5.918, 24.795], [0.934, 9.422, 24.791], [0.937, 2.421, 24.801], [8.91, 9.431, 24.594], [3.698, 7.671, 26.55], [6.964, 3.288, 16.898], [7.314, 8.436, 16.363], [9.6, 10.14, 17.092], [6.504, 4.163, 26.613], [3.661, 9.432, 24.595], [0.716, 0.662, 21.23], [4.791, 0.679, 22.974], [3.696, 4.169, 26.561], [5.074, 7.666, 25.085], [7.657, 5.914, 26.183], [5.322, 6.723, 16.931], [1.259, 7.67, 26.603], [8.912, 2.418, 24.602], [5.068, 0.668, 25.083], [5.917, 4.161, 21.317], [4.32, 2.5, 17.019], [5.02, 9.44, 17.701], [10.318, 0.671, 25.086], [6.999, 7.622, 18.995], [6.083, 0.735, 21.303], [5.998, 7.748, 21.081], [6.51, 7.666, 26.609], [3.386, 9.396, 22.514], [7.435, 2.59, 18.698], [7.657, 9.419, 26.18], [3.369, 2.332, 22.547], [7.233, 2.488, 20.886], [2.219, 0.538, 22.667], [2.406, 5.918, 26.18], [6.184, 9.417, 24.795], [2.405, 2.419, 26.189], [8.944, 4.17, 26.557], [7.476, 4.163, 22.728], [1.252, 0.668, 26.612], [4.653, 2.357, 21.008], [7.464, 7.724, 22.74], [9.499, 6.366, 20.782], [1.128, 1.358, 16.434], [8.944, 0.667, 26.558], [10.044, 0.709, 22.938], [4.76, 7.691, 22.776], [8.447, 5.985, 22.54], [6.501, 0.668, 26.609], [8.363, 2.071, 14.752], [3.694, 0.671, 26.557], [1.256, 4.172, 26.615], [10.322, 7.67, 25.082], [8.651, 2.461, 22.497], [0.696, 7.722, 21.224], [10.32, 4.167, 25.089], [10.033, 4.234, 22.814], [8.911, 5.92, 24.598], [8.948, 7.672, 26.551], [3.664, 5.915, 24.597], [2.405, 9.422, 26.179], [3.661, 2.423, 24.603], [5.069, 4.164, 25.088], [1.945, 2.366, 21.053], [6.185, 5.914, 24.798], [0.818, 3.986, 21.242], [10.032, 7.627, 22.921], [10.008, 9.442, 21.046], [4.77, 4.096, 22.989], [2.13, 6.122, 17.09], [2.828, 3.632, 18.913], [3.211, 5.871, 22.478], [6.859, 5.947, 21.108], [5.572, 3.656, 19.135], [7.542, 3.479, 15.19], [7.533, 0.737, 22.732], [8.177, 4.452, 19.343], [0.392, 7.352, 19.014], [1.227, 7.495, 17.397], [7.098, 9.454, 21.021], [0.721, 0.648, 19.105], [1.658, 5.882, 21.144], [6.195, 3.723, 14.206], [2.308, 8.873, 17.808], [8.59, 4.795, 15.052], [9.277, 6.112, 17.432], [3.524, 0.902, 19.01], [2.248, 7.668, 22.672], [9.366, 2.366, 17.855], [3.625, 9.383, 19.166], [10.45, 1.002, 17.574], [4.598, 9.798, 20.913], [4.384, 7.776, 19.601], [2.291, 4.164, 22.77], [4.116, 2.595, 18.667], [2.098, 9.289, 20.652], [9.951, 2.358, 20.953], [9.463, 5.621, 19.013], [6.169, 8.051, 17.508], [6.083, 0.995, 19.116], [7.419, 0.582, 18.623], [4.312, 5.609, 21.066]]}, "structure_after_r2SCAN": {"cell_angstrom": [10.5, 10.5, 32.0], "elements": "O O O O Si O Si O O O O O Si O O Si Si Si O Si Si O O O Si O Si O O Si O O O Si O O O O O Si Si O O Si O O O O O Si Si O O O O O O Si Si O Si O O O Si Si O O Si O O Si O Hf Hf O O O O O O O O O O O O Hf O O Hf Hf O O O Hf Hf O O Hf O Hf Hf O Hf Hf Hf Hf O O Hf O Hf O O O O O O O O O O Hf O O O O Hf Hf Hf Hf O O O O Hf O Hf O O Hf O O O O O Nb O O Tc O O O Tc O O O O O O O O O O Nb Tc O O O Tc O O Tc Tc O O O", "tags": "0100111100100001010001101111000100100000111011001000101111110001101011012121122222111221122212221112111211211122221211112111212221121222222121111111111111111111111111111111111111", "positions_angstrom": [[7.958, 3.794, 7.745], [6.064, 8.444, 10.143], [5.118, 6.359, 5.445], [9.864, 5.05, 6.194], [2.886, 9.726, 9.659], [0.902, 2.886, 9.951], [3.481, 4.268, 10.985], [6.219, 10.042, 12.148], [9.252, 0.925, 7.897], [0.346, 1.408, 5.764], [4.956, 4.235, 11.629], [6.62, 9.999, 7.759], [1.799, 3.466, 8.708], [5.679, 4.941, 7.534], [5.818, 0.955, 5.586], [0.229, 7.699, 12.131], [1.825, 1.175, 6.441], [5.944, 8.461, 11.774], [1.164, 7.209, 6.652], [4.845, 2.131, 6.137], [5.746, 4.946, 5.901], [6.55, 3.633, 9.792], [6.685, 2.222, 11.946], [1.703, 10.051, 6.447], [1.692, 1.937, 11.04], [4.564, 7.773, 12.36], [8.104, 6.36, 11.878], [7.516, 4.835, 12.011], [5.318, 7.782, 7.775], [0.31, 5.913, 7.226], [3.46, 8.271, 6.1], [2.698, 3.03, 11.737], [8.858, 8.914, 8.926], [5.643, 9.071, 8.708], [2.868, 8.655, 10.845], [2.117, 8.838, 8.525], [7.311, 4.863, 5.436], [4.976, 3.59, 5.385], [1.847, 2.175, 7.729], [2.095, 8.552, 6.927], [9.404, 7.49, 9.489], [10.454, 9.24, 12.573], [7.586, 0.535, 10.055], [9.296, 1.217, 6.267], [9.554, 6.651, 12.603], [3.236, 3.901, 9.393], [4.357, 10.012, 9.026], [9.771, 6.56, 8.252], [8.28, 6.656, 10.295], [6.4, 3.652, 8.218], [5.002, 7.804, 6.175], [8.697, 2.614, 5.691], [0.168, 7.671, 10.498], [8.28, 0.032, 5.718], [10.112, 0.145, 10.291], [8.656, 0.601, 12.45], [3.072, 5.845, 11.152], [8.902, 0.024, 9.211], [7.247, 0.729, 11.653], [1.72, 7.328, 12.685], [6.719, 10.214, 6.122], [3.318, 1.574, 5.863], [5.481, 2.404, 7.647], [0.757, 1.311, 12.214], [10.123, 0.183, 11.92], [8.514, 4.124, 6.249], [2.393, 0.672, 10.238], [6.064, 8.851, 5.497], [6.464, 3.735, 11.39], [7.086, 7.505, 12.413], [1.253, 4.799, 7.958], [3.086, 7.356, 11.77], [5.825, 2.902, 25.156], [8.268, 9.937, 22.867], [7.29, 2.9, 26.549], [0.172, 4.973, 19.538], [-0.005, 7.967, 16.486], [0.572, 6.403, 25.159], [0.573, 9.907, 25.156], [0.575, 2.906, 25.166], [8.548, 9.916, 24.958], [3.336, 8.156, 26.915], [6.826, 3.775, 17.219], [7.086, 9.161, 16.793], [9.628, 10.734, 17.182], [6.142, 4.648, 26.978], [3.299, 9.917, 24.959], [0.4, 1.169, 21.586], [4.454, 1.179, 23.327], [3.335, 4.654, 26.926], [4.712, 8.151, 25.449], [7.295, 6.4, 26.548], [5.231, 7.25, 17.202], [0.898, 8.155, 26.968], [8.551, 2.904, 24.966], [4.706, 1.153, 25.448], [5.623, 4.662, 21.666], [4.272, 2.827, 17.424], [4.66, 9.904, 18.03], [9.956, 1.156, 25.451], [6.637, 8.274, 19.411], [5.772, 1.22, 21.658], [5.688, 8.265, 21.435], [6.148, 8.151, 26.974], [3.064, 9.888, 22.861], [7.264, 3.189, 19.069], [7.295, 9.904, 26.545], [3.04, 2.846, 22.882], [6.91, 2.975, 21.3], [1.898, 1.042, 23.015], [2.045, 6.403, 26.545], [5.822, 9.902, 25.159], [2.043, 2.904, 26.553], [8.582, 4.655, 26.922], [7.135, 4.665, 23.112], [0.891, 1.153, 26.977], [4.328, 2.848, 21.319], [7.134, 8.212, 23.09], [9.272, 6.758, 21.191], [1.104, 2.105, 16.932], [8.582, 1.152, 26.923], [9.711, 1.2, 23.313], [4.415, 8.151, 23.148], [8.116, 6.461, 22.876], [6.139, 1.153, 26.974], [8.33, 2.542, 15.133], [3.333, 1.156, 26.922], [0.894, 4.657, 26.98], [9.96, 8.156, 25.446], [8.317, 2.952, 22.856], [0.37, 8.207, 21.618], [9.959, 4.652, 25.454], [9.692, 4.71, 23.2], [8.549, 6.406, 24.962], [8.587, 8.157, 26.915], [3.302, 6.401, 24.962], [2.044, 9.908, 26.543], [3.3, 2.908, 24.967], [4.707, 4.649, 25.453], [1.621, 2.897, 21.407], [5.823, 6.399, 25.163], [0.466, 4.504, 21.589], [9.689, 8.114, 23.302], [9.706, 9.936, 21.442], [4.445, 4.548, 23.342], [1.933, 6.352, 17.722], [2.667, 3.993, 19.187], [2.892, 6.373, 22.829], [6.548, 6.451, 21.444], [5.37, 4.164, 19.497], [7.324, 3.856, 15.466], [7.197, 1.228, 23.121], [8.135, 4.842, 19.866], [0.015, 7.844, 19.448], [0.933, 7.678, 17.828], [6.808, 9.961, 21.404], [0.455, 1.106, 19.472], [1.381, 6.387, 21.511], [5.954, 3.799, 14.49], [1.91, 9.21, 18.29], [8.16, 5.291, 15.182], [8.519, 6.603, 17.952], [3.286, 1.32, 19.404], [1.914, 8.165, 23.069], [9.178, 2.848, 18.165], [3.25, 9.787, 19.512], [10.341, 1.568, 17.888], [4.319, 10.212, 21.286], [4.028, 8.213, 19.959], [1.948, 4.667, 23.135], [3.974, 2.978, 19.049], [1.791, 9.764, 21.057], [9.634, 2.826, 21.328], [9.34, 6.149, 19.326], [5.919, 8.631, 17.852], [5.867, 1.484, 19.498], [7.254, 1.167, 19.102], [4.004, 6.087, 21.434]]}, "run_times": ["melt and quench of 2 cells with the learned potential PET-MAD, 64 runs (178 atoms): 2,289 to 5,426 s each on 4 vCPUs (AMD EPYC, Intel Xeon).", "r²SCAN relaxation, 127 runs (178 atoms): 216 to 880 s each on 16 vCPUs (AMD EPYC, Intel Xeon).", "HSE06 single point, 4 runs (178 atoms): 954 to 1,669 s each on 16 vCPUs (AMD EPYC, Intel Xeon)."]}